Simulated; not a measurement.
{"film": "amorphous Zn₂SiO₄", "guest": "Ti", "charge": "+4", "method": "Plane-wave PAW DFT in our DFT code, at Γ, in fixed periodic cells with one added atom of the guest. Many starts were proposed by a learned potential, and r²SCAN found every structure here, with a cutoff of 330 eV, coarse grids and a held total spin. Energies are single points at those structures, with a free spin and the program's search for lower electronic states, in r²SCAN, r²SCAN+rVV10 and PBEsol at 570 eV, and in HSE06 and DD-PBE0 at 510 eV. (The cutoffs are smooth, and the program's warnings quote their upper ends, 10% higher.) Another method may prefer another site, spin or path than r²SCAN's. DD-PBE0 is PBE0 with 1/ε∞ of exact exchange, here 0.32. A full shell with a wide gap was tested for a magnetic state only in r²SCAN. There is no spin–orbit coupling, and no thermal or zero-point term. A cell's highest filled and lowest empty Kohn–Sham levels are given where they lie at the guest, shifted for its images, which can put them outside the gap.", "cells": "The film is modelled by 5 periodic cells, with no surface, which were chosen from 8 for a low energy and a wide gap. They were quenched from the melt, with springs to keep hot anions from pairing: 5 by the learned potential NEP89, under 1 GPa, at a median of about 8 K/ps. The learned potential PET-MAD-S 1.6 then annealed each briefly and kept whichever of 320 or more local disturbances lowered it, and r²SCAN+rVV10 relaxed it to zero stress. This record uses 2 of them.", "check_against_measurements": "This film and charge haven't been checked. In the method's main check, which it missed, singly charged ions' barriers in SiO₂ and As₂Se₃ were about a quarter too low. Six looser comparisons were from 56% too low to 31% too high, and four disputed or doubtful measurements were missed by factors of 2 to 9.", "known_errors": "Cells' barriers scatter by a median 21% of their mean. A missed chain leaves a barrier too high, and a missed site too low. Searched twice as hard from another seed, 11 barriers under 2.8 eV moved by a mean of 7% (37% at worst). Higher ones are usually too high: 11 moved by a mean of 12% (39% at worst), mostly downwards. The RPA, at r²SCAN's structures, differed from 113 full shells' barriers by a mean of 4%, and VASP's r²SCAN from 14 barriers by 1%. In cells four times as large, 9 barriers at charge +1 moved by a mean of 1.4%, and 3 other saddles weren't found again. Real films have rarer and deeper traps, and other defects, than a few small cells do.", "film_alone": {"atoms_in_a_cell": {"O": 64, "Si": 16, "Zn": 32}, "density_g_per_cm3": 4.56, "r²SCAN_permittivity_at_Γ_as_a_median_of_three_cells": {"static": 9.92, "optical": 3.15}, "gap_at_Γ_eV": {"r²SCAN": 2.85, "r²SCAN+rVV10": 2.79, "PBEsol": 2.27, "HSE06": 4.15, "DD-PBE0": 5.62}}, "definitions": "A cell's barrier is the highest top on the lowest chain of hops found that takes the guest from its lowest site to a site at least 10 Å away, and counts from the lowest site. The search, in r²SCAN, pulled the guest from the low sites in many directions, ran elastic bands between some of them, converged the saddles that mattered, and relaxed to both sides of each. The other methods were run only at the first site and r²SCAN's one or two highest tops, so they can miss their own highest. It's that atom's own barrier, with no field and no other defect. The charge is the whole cell's, and the barrier has no correction for its images. The film's strain energy is that of its atoms as they stand, with the guest taken away, over the untouched film. Its lasting change compares the last site with the first, each emptied and relaxed. Two of the film's atoms count as bonded up to 0.33 Å over their covalent radii's sum, unless both are Si, Ge, B or P and they share two or more N, O or C neighbours. A bond is listed as broken or made only if their distance also changes by over 0.5 Å, and a metal's contacts with metals, Si or Ge aren't listed.", "this_charge's_mean_energy_over_the_stablest_at_mid-gap_eV": {"r²SCAN": 0.0, "HSE06": 0.0}, "mean_barrier_eV": {"r²SCAN+rVV10": 5.13, "PBEsol": 4.87, "HSE06": 5.51, "DD-PBE0": 5.69}, "methods_spread_percent_of_r²SCAN's": 16, "methods_agree_on_the_cells'_order": true, "rates": {"about": "log₁₀ of the rate a second of such a move, from each method's mean barrier, with an assumed prefactor of 10¹³ a second, no field, and the film and the charge unchanged. An error of 0.2 eV is 1.5 powers of ten at 400 °C.", "100 °C": {"r²SCAN": -57.0, "r²SCAN+rVV10": -56.3, "PBEsol": -52.8, "HSE06": -61.4, "DD-PBE0": -63.8, "r²SCAN's_slowest_and_fastest_cells": [-59.8, -54.1]}, "400 °C": {"r²SCAN": -25.8, "r²SCAN+rVV10": -25.4, "PBEsol": -23.5, "HSE06": -28.3, "DD-PBE0": -29.6, "r²SCAN's_slowest_and_fastest_cells": [-27.4, -24.2]}}, "by_cell": {"cell 1": {"search": "8 paths that a learned potential proposed, 186 pulls and 8 bands met 220 sites and 46 converged saddles, in 13,835 force calls, of which the last 5,863 gained little or nothing.", "barrier_eV": {"r²SCAN": 5.39, "r²SCAN+rVV10": 5.36, "PBEsol": 5.04, "HSE06": 5.71, "DD-PBE0": 5.88, "RPA on r²SCAN's orbitals, at Γ only, with a screening cutoff of 400 eV": 5.78}, "r²SCAN": {"lowest_site": {"film's_bonds_changed": {"broken": {"Zn–O": 17}, "made": {"Zn–O": 13}}, "neighbours_Å": "O 1.77, O 1.91, O 2.02, O 2.06, O 2.11, O 2.15", "guest's_Bader_charge_e": 2.32, "cell's_moment_μB": 0, "film's_strain_energy_eV": 8.94, "atoms_within_3.6_Å_of_the_guest_xyz": "O -0.77 1.54 0.43; O 1.30 0.10 1.39; O -1.53 -0.94 0.93; O -0.61 -0.24 -1.96; O 1.59 0.61 -1.24; O 0.94 -1.93 0.04; Si 2.05 -1.33 1.13; Si 0.91 -0.01 -2.59; Zn -0.88 -2.73 0.32; Zn 0.33 2.31 1.84; Zn -2.87 0.69 0.65; Zn -1.47 2.86 -0.88; O -2.94 1.43 -1.10; Zn 2.54 -2.09 -1.36"}, "highest_top": {"distance_from_the_lowest_site_Å": 1.7, "film's_bonds_changed_since_then": {"broken": {"Zn–O": 10}, "made": {"Zn–O": 8}}, "neighbours_Å": "O 1.79, O 1.80, O 1.84, O 2.16, O 2.60", "guest's_Bader_charge_e": 2.24, "cell's_moment_μB": 0, "film's_strain_energy_eV": 12.32, "atoms_within_3.6_Å_of_the_guest_xyz": "O 1.53 -0.85 0.39; O -1.32 0.29 1.19; O -0.09 0.93 -1.58; O -1.45 -1.37 -0.84; O 1.32 1.21 1.88; Zn -2.40 1.06 -0.49; Zn -0.95 -1.44 2.10; Si 2.36 0.05 1.62; Si 1.39 1.57 -2.08; O 2.06 2.18 -0.77; O -0.60 2.92 1.04; O -0.05 -2.97 1.23; Zn -1.41 -0.74 -2.88; Zn 3.16 -0.34 -0.95; O 2.30 0.31 -2.54; Si -3.00 -1.68 -0.30"}, "hops": [{"top_eV": 5.39, "top_is": "the highest point of a pull or a band, as no saddle converged", "neighbours_at_the_top_Å": "O 1.79, O 1.80, O 1.84, O 2.16, O 2.60", "next_site_eV": 0.45, "neighbours_there_Å": "O 1.81, O 1.87, O 1.99, O 2.04, O 2.07, O 2.17", "guest_moves_Å": 0.2, "film's_largest_move_Å": 2.4, "lesser_sites_passed": 1}, {"top_eV": 1.9, "neighbours_at_the_top_Å": "O 1.78, O 1.81, O 1.85, O 1.86", "next_site_eV": 0.9, "neighbours_there_Å": "O 1.75, O 1.77, O 1.84, O 1.88", "guest_moves_Å": 0.6, "film's_largest_move_Å": 2.3, "lesser_sites_passed": 4}, {"top_eV": 4.67, "neighbours_at_the_top_Å": "O 1.76, O 1.86, O 1.92, O 1.94, O 2.52, O 2.80", "next_site_eV": 1.93, "neighbours_there_Å": "O 1.75, O 1.93, O 1.96, O 1.97, O 2.11, O 2.62", "guest_moves_Å": 3.2, "film's_largest_move_Å": 3.5, "lesser_sites_passed": 3}, {"top_eV": 3.97, "neighbours_at_the_top_Å": "O 1.72, O 1.99, O 2.03, O 2.07, O 2.12, O 2.48, O 2.49", "next_site_eV": 2.14, "neighbours_there_Å": "O 1.83, O 1.84, O 1.88, O 1.98, O 2.14, O 2.85", "guest_moves_Å": 1.6, "film's_largest_move_Å": 2.3, "lesser_sites_passed": 3}, {"top_eV": 3.17, "neighbours_at_the_top_Å": "O 1.80, O 1.84, O 1.85, O 2.03, O 2.14, O 2.61", "next_site_eV": 2.19, "neighbours_there_Å": "O 1.83, O 1.86, O 1.89, O 1.92, O 2.19, O 2.21", "guest_moves_Å": 0.7, "film's_largest_move_Å": 2.6}, {"top_eV": 5.35, "neighbours_at_the_top_Å": "O 1.76, O 1.79, O 1.98, O 2.12, O 2.21, O 2.24, Zn 2.39", "next_site_eV": 2.83, "neighbours_there_Å": "O 1.72, O 1.83, O 1.90, O 1.92, O 2.45", "guest_moves_Å": 4.7, "film's_largest_move_Å": 2.1, "lesser_sites_passed": 3}], "film's_bonds_changed_at_the_end": {"broken": {"Zn–O": 27, "Si–O": 1}, "made": {"Zn–O": 24, "Si–O": 1}}, "lasting_change_in_the_film_eV": 0.36}}, "cell 2": {"search": "7 paths that a learned potential proposed, 216 pulls and 15 bands met 249 sites and 43 converged saddles, in 18,399 force calls, of which the last 2,248 gained little or nothing.", "barrier_eV": {"r²SCAN+rVV10": 4.9, "PBEsol": 4.7, "HSE06": 5.32, "DD-PBE0": 5.51}, "r²SCAN": {"lowest_site": {"film's_bonds_changed": {"broken": {"Zn–O": 32}, "made": {"Zn–O": 25}}, "neighbours_Å": "O 1.82, O 1.83, O 1.86, O 1.94, O 2.17", "guest's_Bader_charge_e": 2.35, "cell's_moment_μB": 0, "film's_strain_energy_eV": 9.56, "atoms_within_3.6_Å_of_the_guest_xyz": "O -0.23 1.80 0.16; O 0.99 0.05 -1.54; O -0.49 -1.73 0.45; O 1.38 -0.20 1.35; O -2.06 0.02 -0.70; Zn 1.89 -1.73 -1.56; Si 0.80 3.06 0.27; Zn -2.99 -0.29 1.17; Si 2.40 -1.50 1.60; Zn -0.05 0.90 -3.13; Si -1.47 -2.61 1.40; O -2.12 0.95 2.37; Zn 2.64 1.37 -1.64; O 2.62 -2.17 0.16; Si -2.58 -0.83 -2.07; O -1.42 -0.51 -3.19; Zn -2.96 1.83 -0.71"}, "highest_top": {"distance_from_the_lowest_site_Å": 8.0, "film's_bonds_changed_since_then": {"broken": {"Zn–O": 40}, "made": {"Zn–O": 41}}, "neighbours_Å": "O 1.87, O 1.87, O 1.91, O 2.14, O 2.17, O 2.31", "guest's_Bader_charge_e": 2.34, "cell's_moment_μB": 0, "highest_filled_level": {"over_the_film's_valence_edge_eV": -1.1, "share_on_the_guest": 0.02}, "lowest_empty_level": {"over_the_film's_valence_edge_eV": 0.98, "share_on_the_guest": 0.53}, "film's_strain_energy_eV": 11.68, "atoms_within_3.6_Å_of_the_guest_xyz": "O 1.00 0.72 1.40; O 1.55 -0.83 -0.64; O -0.08 0.89 -1.69; O -1.81 -0.96 -0.63; O 0.34 -1.72 1.28; O -1.38 1.72 0.71; Si 1.37 -2.33 0.15; Zn -1.52 0.94 2.40; Zn -1.73 0.12 -2.48; Zn 2.85 0.66 -0.82; Zn 1.20 -0.67 2.92; Si 0.78 2.21 -2.22; Si -3.18 -0.85 0.37; Si 1.94 2.04 1.75; O -2.55 -1.02 1.87; O 0.43 -3.19 -0.84; O 0.71 3.33 -1.11"}, "hops": [{"top_eV": 4.09, "top_is": "the highest point of a pull or a band, as no saddle converged", "neighbours_at_the_top_Å": "O 1.81, O 1.93, O 2.06, O 2.07, O 2.13, O 2.20, O 2.62", "next_site_eV": 0.98, "neighbours_there_Å": "O 1.84, O 1.85, O 1.88, O 1.99, O 2.03", "guest_moves_Å": 0.1, "film's_largest_move_Å": 2.5, "lesser_sites_passed": 4}, {"top_eV": 2.74, "neighbours_at_the_top_Å": "O 1.79, O 1.83, O 1.86, O 1.87", "next_site_eV": 1.25, "neighbours_there_Å": "O 1.85, O 1.86, O 1.87, O 1.90, O 2.21", "guest_moves_Å": 0.4, "film's_largest_move_Å": 3.1, "lesser_sites_passed": 1}, {"top_eV": 4.93, "neighbours_at_the_top_Å": "O 1.85, O 1.97, O 1.98, O 2.04, O 2.08, O 2.76", "next_site_eV": 1.41, "neighbours_there_Å": "O 1.78, O 1.80, O 1.82, O 1.92", "guest_moves_Å": 4.9, "film's_largest_move_Å": 3.1, "lesser_sites_passed": 8}, {"top_is": "the highest point of a pull or a band, as no saddle converged", "neighbours_at_the_top_Å": "O 1.87, O 1.87, O 1.91, O 2.14, O 2.17, O 2.31", "next_site_eV": 2.5, "neighbours_there_Å": "O 1.75, O 1.90, O 2.03, O 2.11, O 2.12, O 2.19", "guest_moves_Å": 3.4, "film's_largest_move_Å": 3.0, "lesser_sites_passed": 3}, {"top_eV": 4.2, "top_is": "the highest point of a pull or a band, as no saddle converged", "neighbours_at_the_top_Å": "O 1.88, O 1.91, O 1.95, O 2.07, O 2.13, O 2.19", "next_site_eV": 1.5, "neighbours_there_Å": "O 1.78, O 1.98, O 2.11, O 2.14, O 2.24, O 2.24, O 2.35", "guest_moves_Å": 3.6, "film's_largest_move_Å": 3.6, "lesser_sites_passed": 4}, {"top_eV": 2.88, "neighbours_at_the_top_Å": "O 1.80, O 1.89, O 1.98, O 2.05, O 2.12, O 2.54", "next_site_eV": 2.7, "neighbours_there_Å": "O 1.85, O 1.95, O 2.04, O 2.04, O 2.04, O 2.17", "guest_moves_Å": 1.8, "film's_largest_move_Å": 1.1, "lesser_sites_passed": 1}], "film's_bonds_changed_at_the_end": {"broken": {"Zn–O": 44}, "made": {"Zn–O": 44}}, "lasting_change_in_the_film_eV": 0.23}}}, "doubts": ["Some of these results are doubtful; see the notes after them."], "notes_on_the_results": {"doubts": ["The highest top in cell 1 is the highest point of a pull or a band, as no saddle converged, so it's rough, and more often too high than too low.", "The highest top in cell 2 is the highest point of a pull or a band, as no saddle converged, so it's rough, and more often too high than too low.", "In the single step over the highest top in cell 2, one of the film's atoms moves 1.8 Å, and the guest only 0.2 Å. That may be what frees the guest, or a lower chain may avoid it."]}, "run_times": ["further relaxations at one charge, in r²SCAN at the searches' cutoff, in our DFT code, 2 runs (113 atoms): 95 to 96 s each on one H100.", "a stretch of the search for hops, in r²SCAN at the searches' cutoff, in our DFT code, 4 runs (113 atoms): 320 to 1,330 s each on one H100.", "searches for saddles and their ends with a learned potential, and not DFT, 4 runs (113 atoms): 819 to 1,011 s each on one shared H100.", "saddles from proposed paths, in r²SCAN at the searches' cutoff, in our DFT code, 2 runs (113 atoms): 239 to 287 s each on one H100.", "single points in r²SCAN, with the search for lower states, in our DFT code, 8 runs (112 to 113 atoms): 165 to 908 s each on 8 vCPUs (AMD EPYC 9755).", "single points in r²SCAN, then r²SCAN+rVV10, then PBEsol, with the search for lower states, in our DFT code, 6 runs (113 atoms): 100 to 158 s each on 8 vCPUs (AMD EPYC 9755).", "single points in HSE06, then DD-PBE0, with the search for lower states, in our DFT code, 6 runs (113 atoms): 15 to 26 s each on one H100.", "relaxations of the film with the guest taken out, in r²SCAN at the searches' cutoff, in our DFT code, 2 runs (112 atoms): 642 to 865 s each on 4 vCPUs (AMD EPYC 9755).", "single point with r²SCAN, then the RPA, in our DFT code, 3 runs (113 atoms): 35 to 44 s each on one H100."]}